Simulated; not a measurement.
{"formula": "Cs2NaPbP2", "space_group": "Ibam", "property": "relaxed structure and formation energy", "method": {"name": "r²SCAN+rVV10", "program": "our DFT code"}, "notes": ["A learned potential took the relaxation's first steps, and DFT finished it. No distortion of lower symmetry was looked for, except any that an order of spins or orbitals brings, so the crystal may be unstable against one.", "The values with spin–orbit coupling rest on a further run, with no atom moved. All the others leave it out. In our tests on six compounds, our DFT code and VASP differed by 0.01 eV per atom on average in the coupling's effect on the formation energy.", "The hull is built from a list of measured and predicted phases of these elements, in the same method. Most of those were relaxed by a learned potential and then loosely by DFT, which in a few left the potential's cell as it was.", "Without spin–orbit coupling, which lowers free atoms of Tl, Pb, Bi and Po, the cohesive energy is too high.", "The states at the Fermi level are averaged over about 0.1 eV.", "The formation energy is relative to bcc Cs, bcc Na, fcc Pb and black P (measured enthalpies usually start from red P or else from white P, which lies higher).", "Our list of phases has no other structure of this formula, so none was compared."], "values": {"formation_energy_eV_per_atom": -0.423, "energy_above_hull_meV_per_atom": 93, "cohesive_energy_eV_per_atom": 2.57, "band_gap_eV": 0.0, "states_at_fermi_level_per_eV_per_atom": 0.28, "unenhanced_sommerfeld_coefficient_mJ_per_K2_per_mol_of_atoms": 0.66, "density_g_per_cm3": 4.75, "volume_Å3_per_atom": 32.48, "magnetic_order": "none", "formation_energy_with_spin_orbit_eV_per_atom": -0.406, "band_gap_with_spin_orbit_eV": 0.0, "states_at_fermi_level_with_spin_orbit_per_eV_per_atom": 0.28, "dimensions_of_bonding": 3, "is_polar": false, "nearest_neighbours_Å": {"Pb–P": 2.82, "Na–P": 2.96, "Cs–P": 3.69}, "neighbours": {"Cs": "5 P at 3.69 to 3.74 Å and 2 Na at 3.73 Å [1 more P at 4.43 Å]", "Na": "4 P at 2.96 Å and 2 Pb at 3.45 Å [NaP₄ tetrahedron, angles 103 to 118°]", "Pb": "4 P at 2.82 Å, 2 Na at 3.45 Å and 2 Pb at 3.48 Å [PbP₄ tetrahedron, angles 104 to 114°]", "P": "2 Pb at 2.82 Å, 2 Na at 2.96 Å and 5 Cs at 3.69 to 3.74 Å"}, "shortest_distances_of_other_pairs_Å": {"Na–Na": 3.48, "Cs–Pb": 3.85}, "lowest_mixture_of_other_formulas": [{"formula": "Cs2P3", "space_group": "Fmmm", "share_of_atoms": 0.476, "formation_energy_eV_per_atom": -0.621, "structure_is_from": "the Materials Project"}, {"formula": "Na3P", "space_group": "P6_3/mmc", "share_of_atoms": 0.191, "formation_energy_eV_per_atom": -0.464, "structure_is_from": "the Materials Project"}, {"formula": "Cs3NaPb4", "space_group": "Cmcm", "share_of_atoms": 0.191, "formation_energy_eV_per_atom": -0.387, "structure_is_from": "the Materials Project"}, {"formula": "CsPb", "space_group": "I4_1/acd", "share_of_atoms": 0.143, "formation_energy_eV_per_atom": -0.406, "structure_is_by_analogy": true}], "energy_above_that_mixture_meV_per_atom": 93}, "structure": {"cell": {"a": 6.906, "b": 16.223, "c": 6.958}, "sites": [["Cs", "8j", 0.2311, 0.178, 0], ["Na", "4a", 0, 0, 0.25], ["Pb", "4b", 0.5, 0, 0.25], ["P", "8j", 0.233, 0.4056, 0]], "relaxed_in": "r²SCAN+rVV10", "before_relaxation": {"source": "a guess, made by putting other elements into a structure that a learned potential had relaxed, and scaling its cell", "space_group": "Ibam", "cell": {"a": 7.067, "b": 16.538, "c": 6.99}, "sites": [["Cs", "8j", 0.2404, 0.1734, 0], ["Na", "4a", 0, 0, 0.25], ["Pb", "4b", 0.5, 0, 0.25], ["P", "8j", 0.2331, 0.4055, 0]]}}, "notes_on_the_results": {"notes": ["Through its 4 P, Na shares edges with 2 Na and 2 Pb, and corners with 4 Pb. Through its 4 P, Pb shares edges with 2 Na and 2 Pb, and corners with 4 Na. That count leaves out Cs.", "No lower state came from starting with parallel or opposed spins.", "It has no gap, as the valence and conduction bands overlap, by at least 0.52 eV.", "With spin–orbit coupling it has no gap, as the valence and conduction bands overlap by at least 0.52 eV. Without it there is none, as they overlap by at least 0.52 eV. The two overlaps come from different k-points, so a change in them needn't all be the coupling's."], "on_the_method": {"known_error": "On compounds with a large volume per atom in our tests, it missed measured formation enthalpies by 0.06 eV per atom and volumes by 1.7% on average. Its competing phases and elements may have used any of our builds. Put on one zero, their energies agreed within 0.13 meV per atom in nine of ten, but about one magnetic run in fifty ended in another state."}}, "run_times": {"relaxation_and_ground_state": ["The learned potential PET-MAD, first guess at the structure, which DFT may not use (12 atoms): 14 s on 4 vCPUs (AMD EPYC).", "Our DFT code, r²SCAN+rVV10 single point, 4 runs (12 atoms): from 11 s (75 k-points, light settings) to 30 s (32 k-points, spin-polarised) on 4 vCPUs (Intel Xeon), summing to 67 s.", "Our DFT code, r²SCAN+rVV10 single point, 8 runs: from 7 s (12 atoms, 75 k-points, spin-polarised, light settings) to 23 s (24 atoms, 64 k-points, spin-polarised, light settings) on 16 vCPUs (Intel Xeon), summing to 1.9 min.", "Our DFT code, r²SCAN+rVV10 relaxation (12 atoms, 120 k-points, 5 steps): 12 s on 16 vCPUs (Intel Xeon).", "Our DFT code, r²SCAN+rVV10 single point with band energies, 3 runs (12 atoms, 120 k-points): from 11 s (bands at 17 k-points) to 25 s (bands at 98 k-points) on 16 vCPUs (Intel Xeon), summing to 60 s.", "Our DFT code, r²SCAN+rVV10 single point with density of states (12 atoms, 64 k-points, 512-point k-mesh for the density of states): 13 s on 16 vCPUs (Intel Xeon).", "Our DFT code, r²SCAN+rVV10+SOC single point with density of states (12 atoms, 64 k-points, 512-point k-mesh for the density of states): 38 s on 16 vCPUs (Intel Xeon).", "Our DFT code, r²SCAN+rVV10+SOC single point with band energies (12 atoms, 64 k-points, bands at 11 k-points): 15 s on 16 vCPUs (Intel Xeon).", "Together these used 73 vCPU-minutes."]}}